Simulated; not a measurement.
{"formula": "LuCuAs2", "space_group": "P4/nmm", "property": "orbital make-up of the electronic states", "method": {"name": "r²SCAN, with Löwdin's projections of the states", "program": "our DFT code", "known_error": "In our tests on 61 crystals, our DFT code and VASP agreed within 0.05 eV on a centre and 1 point on a share nine times in ten, but another choice of orbitals often changes a share by 10 to 60% of itself, and typically moves a centre by 0.1 eV, or by 0.3 for an early metal's d and 0.7 for a metal's p."}, "notes": ["Our DFT code projects the states on free atoms' orbitals, made orthogonal by Löwdin's method, and our own script averages over energy, so counts and shares are approximate.", "A shell's centre is the mean energy of the middle 80% of its filled states, over all its element's atoms, and its marks are the means around their 10% and 90% points. Its count includes its share of the bonds, so a formally empty shell has one too.", "Energies are from the Fermi level, and states are counted down to −12 eV, or −17 for Lu 5d, As 4s and As 4p. A shell may have gaps between its marks, so its centre is a mean and needn't be a level. Weight in a distant band can pull a mark far out, and the centre too.", "Densities of states are of both spins, and are converged to about 5%, except beside narrow peaks and in dips. Those at the Fermi level are averaged over about 0.1 eV, so beside a steep edge they take in its tail.", "The rest of the states lies in shells that aren't named, such as most elements' outer s, or in no orbital, as between the atoms. Most metals' empty p shells aren't projected on, so their neighbours' counts and shares take in part of that weight.", "The d shell of Lu is wide enough to take in part of the neighbours' states, so its weight in the filled states and at the Fermi level can be too high.", "r²SCAN puts Lu's filled 4f levels too high, so their centre is too shallow.", "These states are calculated without spin–orbit coupling, which would split Lu 4f."], "structure": {"origin_choice": 2, "cell": {"a": 3.835, "c": 9.731}, "sites": [["Lu", "2c", 0.25, 0.25, 0.2667], ["Cu", "2a", 0.75, 0.25, 0], ["As", "2b", 0.75, 0.25, 0.5], ["As", "2c", 0.25, 0.25, 0.8367]], "relaxed_in": "r²SCAN", "starting_structure": "a calculated one from the Materials Project"}, "values": {"filled_shells": {"Lu 5d": {"electrons_per_atom": 2.3, "centre_eV": null, "lower_mark_eV": null, "upper_mark_eV": -0.8}, "Lu 4f": {"electrons_per_atom": 14.0, "centre_eV": -5.06, "lower_mark_eV": -5.1, "upper_mark_eV": -5.0}, "Cu 3d": {"electrons_per_atom": 9.7, "centre_eV": -3.07, "lower_mark_eV": -4.4, "upper_mark_eV": -1.6}, "As 4s": {"electrons_per_atom": 1.6, "centre_eV": -11.2, "lower_mark_eV": -13.1, "upper_mark_eV": -5.8}, "As 4p": {"electrons_per_atom": 3.7, "centre_eV": -3.48, "lower_mark_eV": -6.6, "upper_mark_eV": -0.9}}, "states_at_the_fermi_level_per_eV_per_atom": 0.2, "mean_states_per_eV_per_atom_in_ranges_from_the_fermi_level": {"−1.5 to 0 eV": 0.5, "−0.3 to 0 eV": 0.25, "0 to 0.3 eV": 0.18, "0 to 1.5 eV": 0.14}, "shares_at_the_fermi_level_percent": {"As 4p": 60, "Lu 5d": 17, "Cu 3d": 13, "As 4s": 6, "the rest": 4}, "states_at_the_fermi_level_per_eV_per_atom_of_its_element": {"Lu 5d": 0.13, "Lu 4f": 0.003, "Cu 3d": 0.1, "As 4s": 0.022, "As 4p": 0.24}}, "ground_state": {"method": "r²SCAN", "program": "our DFT code", "energy_above_hull_meV_per_atom": 6, "magnetic_order": "none"}, "notes_on_the_results": {"notes": ["Part of Lu 5d lies far down, among the s bands, which pull its lower mark down to −11.2 eV, and can pull its centre too, which comes out at −3.71 eV, so neither is given as a value.", "Within 1.5 eV of the Fermi level the density of states, per eV and atom and averaged over about 0.1 eV, is highest (0.77) at the lower end of that range. Within 1.5 eV of the Fermi level it is lowest (0.094) at +0.65 eV."]}, "run_times": {"this_property": ["Our DFT code, r²SCAN single point with density of states (8 atoms, 324 k-points, 2,023-point k-mesh for the density of states): 17 s on 16 vCPUs (AMD EPYC)."]}}